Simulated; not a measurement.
{"material": "P4₁2₁2 SiO₂(001) on Fm-3m Cu(100)", "what": "A dielectric film's permittivity, and the inverse capacitance of its ideal interface, calculated in r²SCAN+rVV10", "check_against_measurements": "The interface capacitance from this method failed its check against measurements, so it is only an ideal, abrupt interface's and shouldn't be taken for a real device's. On six measured capacitors it did worse than guessing, being about 60 m²/F too low for two of amorphous Al₂O₃, for which sapphire stood in, and from 7 too low to 9 too high for the others. The permittivities were far better than guessing, but also missed the bars that were set beforehand: the static one through a few crystals with soft modes, and the electronic one narrowly.", "cell": {"method": "Both lattices are from r²SCAN+rVV10 in VASP, and the electrode is strained to fit the film. This is the pair's smallest fit, whose faces needn't be those that would grow. The learned potential PET-MAD, with D3's dispersion, relaxed 32 placings and chose the endings and how the two lie. r²SCAN+rVV10 in our DFT code then relaxed the stack to 0.01 eV/Å, within any symmetry that it nearly had, and with the electrode's last 3 Å held where that potential left it. The DFT runs have no spin. It wasn't searched for unstable modes, and nothing tests whether the two would react.", "film": {"bulk_lattice_lengths_A": [4.954, 4.954, 6.855], "atoms": 45, "thickness_between_outer_atoms_A": 24.3, "plane_at_the_interface_before_relaxing": "1 Si and 1 O"}, "electrode": {"bulk_lattice_lengths_A": [3.569, 3.569, 3.569], "atoms": 24, "thickness_between_outer_atoms_A": 9.1, "plane_at_the_interface_before_relaxing": "4 Cu", "strain_in_the_plane": "−1.9% and −1.9%"}, "shortest_distance_across": "1.99 Å, from the electrode's Cu to the film's O"}, "definitions": "The permittivity is along the film's normal. For a film of thickness t, 1/C per area is t/(ε ε₀) plus this one interface's inverse capacitance, and a capacitor's other interface adds its own. t counts from where the film would begin if all its atoms had the density of its middle, and each Å by which that plane is moved into the film adds 11.29/ε m²/F. A negative value only means that the film acts thinner than t. The added oxide thickness is the same quantity in Å of SiO₂. The electrode's imperfect screening is included. A small part of that, the Fermi level's rise within its bands, was worked out from its levels outside the program. Here t counts from 0.98 Å above the electrode's highest atom. Our DFT code's own output counts t from the input's dielectric_boundary, midway between the two sides, and lacks that small part, so it prints another value.", "with_relaxed_ions": {"method": "r²SCAN+rVV10, on 5×5 k-points with 0.15 eV of Gaussian smearing. A charged sheet over the film draws in 3×10¹² electrons per cm², and the values come from a straight line through the potential's change in the film. The ions relax in its field, at 0 K, with the film free along its normal and in shear but clamped in its plane. Constant forces cancel those that the first relaxation left.", "program": "Our DFT code (PAW, 500 eV)", "known_error": "The permittivity was a median of 4% from measurements at room temperature, on 39 crystals, but four of the five measured above 30 came out 18 to 110% too high. The inverse capacitance failed its check, and in trials on about 40 stacks a thicker film, a tighter relaxation or an electrode's finer k-mesh moved it by up to 0.8 m²/F, but for one that then fell into another structure.", "errors_from_the_lines_bend_and_any_leak_alone": {"permittivity": 0.002, "inverse_capacitance_m2_per_F": 0.02}, "static_permittivity": 3.86, "inverse_interface_capacitance_m2_per_F": -2.6, "added_oxide_thickness_A": -0.9}, "with_frozen_ions": {"method": "r²SCAN+rVV10, on 5×5 k-points with 0.15 eV of Gaussian smearing. A charged sheet over the film draws in 3×10¹² electrons per cm², and the values come from a straight line through the potential's change in the film. The ions are frozen.", "program": "Our DFT code (PAW, 500 eV)", "known_error": "The permittivity was 5% too high on average, against 36 measured crystals. This inverse capacitance wasn't compared with measurements. A k-mesh twice as fine moved it by up to 0.3 m²/F on ten electrodes. VASP repeated it within 0.5 on five of the six stacks that had a value in both codes.", "errors_from_the_lines_bend_and_any_leak_alone": {"permittivity": 0.0009, "inverse_capacitance_m2_per_F": 0.03}, "electronic_permittivity": 2.25, "inverse_interface_capacitance_m2_per_F": -2.5, "added_oxide_thickness_A": -0.9}, "bulk_crystal": {"method": "The dielectric response of the film's bulk crystal in r²SCAN+rVV10, along the film's normal, at 0 K and in a fixed cell", "program": "our DFT code", "known_error": "Against measurements, the electronic value was 5% too high on average (41 crystals). The static one was a median of 5% off (43), but up to 60% too high where a mode is soft, and over three times too high in rutile.", "pressure_at_this_lattice_GPa": -0.6, "static_permittivity": 3.85, "electronic_permittivity": 2.24}, "structure": {"about": "As relaxed above. The first 45 atoms are the film's.", "cell_in_the_plane_A": [[4.954, 0.0], [0.0, 4.954]], "symbols": "O Si O O Si O O Si O O Si O O Si O O Si O O Si O O Si O O Si O O Si O O Si O O Si O O Si O O Si O O Si O Cu Cu Cu Cu Cu Cu Cu Cu Cu Cu Cu Cu Cu Cu Cu Cu Cu Cu Cu Cu Cu Cu Cu Cu", "positions_A": "4.10 1.37 40.98; 0.45 1.00 40.31; 1.07 4.48 40.17; 1.35 1.96 39.41; 1.52 3.51 38.96; 3.04 3.74 38.51; 0.57 3.81 37.68; 3.99 4.06 37.25; 3.82 0.65 36.81; 3.62 3.12 35.98; 3.43 1.58 35.55; 1.90 1.33 35.13; 4.37 1.24 34.28; 0.96 1.00 33.86; 1.15 4.41 33.43; 1.33 1.93 32.60; 1.52 3.48 32.17; 3.06 3.72 31.74; 0.59 3.81 30.89; 4.00 4.05 30.47; 3.81 0.65 30.04; 3.62 3.12 29.21; 3.43 1.58 28.78; 1.90 1.33 28.36; 4.37 1.25 27.51; 0.96 1.00 27.09; 1.14 4.41 26.66; 1.34 1.93 25.83; 1.52 3.48 25.40; 3.06 3.74 24.98; 0.58 3.79 24.12; 4.00 4.06 23.70; 3.84 0.65 23.27; 3.59 3.13 22.45; 3.44 1.58 22.01; 1.91 1.28 21.60; 4.39 1.30 20.73; 0.96 1.00 20.32; 1.07 4.40 19.88; 1.42 1.92 19.08; 1.50 3.47 18.63; 3.00 3.85 18.18; 0.51 3.70 17.36; 3.96 4.23 16.92; 4.07 0.88 16.64; 4.17 2.22 6.00; 2.93 3.46 7.76; 4.16 2.23 9.59; 2.92 3.46 11.43; 4.17 2.21 13.22; 2.97 3.45 14.97; 1.69 2.22 6.00; 0.45 3.46 7.76; 1.69 2.23 9.59; 0.46 3.46 11.42; 1.68 2.20 13.27; 0.50 3.46 15.03; 4.17 4.70 6.00; 2.93 0.99 7.76; 4.16 4.70 9.59; 2.92 0.99 11.42; 4.18 4.71 13.22; 2.81 1.00 15.11; 1.69 4.70 6.00; 0.45 0.99 7.76; 1.69 4.70 9.59; 0.45 0.99 11.39; 1.68 4.72 13.26; 0.40 1.02 15.11"}, "run_times": ["structure search with the learned potential PET-MAD and D3 (69 atoms): 155 s on 16 vCPUs (AMD EPYC).", "r²SCAN+rVV10 relaxation of the stack in our DFT code (69 atoms): 434 s on 16 vCPUs (AMD EPYC).", "r²SCAN+rVV10 gating of the stack with frozen ions in our DFT code (69 atoms): 371 s on 16 vCPUs (AMD EPYC).", "r²SCAN+rVV10 gating of the stack with relaxed ions in our DFT code (69 atoms): 1,427 s on 16 vCPUs (AMD EPYC).", "r²SCAN+rVV10 dielectric response of the bulk crystal in our DFT code (12 atoms): 39 s on 16 vCPUs (AMD EPYC)."]}